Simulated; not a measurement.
{"formula": "CaBi2ScO6", "space_group": "R3", "property": "effective masses", "method": {"name": "r²SCAN without spin–orbit coupling or phonons, as the bare bands' conductivity masses, averaged over each edge's carriers at 300 K", "program": "The DFT code and BoltzTraP2 26.3.1", "known_error": "We have no test on magnets or on bands as narrow as its holes', whose masses depend strongly on the functional, and whose real carriers often hop as small polarons."}, "notes": ["A carrier's mass is the harmonic mean over directions.", "The distance to the next band is the least at one k-point, among the states within 0.1 eV of the edge.", "A density-of-states mass is that of one band with both spins which would hold as many carriers.", "The moments are held in their order, which a real crystal may have lost at 300 K. Another order, even of nearly the same energy, can halve or double a heavy mass.", "Coordinates of k are in the reciprocal axes of the conventional cell.", "The remaining notes are on the crystal's structure and ground state.", "r²SCAN can choose the wrong magnetic order, or give one to a crystal that really has none."], "caution": "Some of these results are doubtful; see the notes after them.", "values": {"electron_mass_mₑ": 1.1, "electron_masses_by_direction_mₑ": {"in the ab plane": 1.2, "along c": 1.0}, "electron_density_of_states_mass_mₑ": 0.64, "effective_density_of_conduction_states_at_300_K_per_cm3": 1.3e+19, "conduction_bottom_at": "zone-boundary point k = (0, 0, 1.5)", "distance_to_the_next_conduction_band_of_its_spin_eV": 3.75, "distance_to_the_conduction_bottom_of_the_other_spin_eV": 3.34, "hole_mass_mₑ": 4.7, "hole_masses_by_direction_mₑ": {"in the ab plane": 4.2, "along c": 6.2}, "hole_density_of_states_mass_mₑ": 3.4, "effective_density_of_valence_states_at_300_K_per_cm3": 1.6e+20, "valence_top_at": "Γ", "distance_to_the_next_valence_band_of_its_spin_eV": 0.45, "distance_to_the_valence_top_of_the_other_spin_eV": 0.25}, "structure": {"cell": {"a": 5.776, "c": 15.01}, "sites": [["Ca", "3a", 0, 0, 0], ["Bi", "3a", 0, 0, 0.2144], ["Bi", "3a", 0, 0, 0.7213], ["Sc", "3a", 0, 0, 0.5074], ["O", "9b", 0.0183, 0.3995, 0.7809], ["O", "9b", 0.0582, 0.6715, 0.2748]], "relaxed_in": "r²SCAN", "starting_structure": "a calculated one from the Alexandria database"}, "ground_state": {"method": "r²SCAN", "program": "dft", "energy_above_hull_meV_per_atom": 92, "magnetic_order": "ferromagnetic", "kind_of_order_is_decided_in_this_method": false}, "notes_on_the_results": {"notes": ["The gap of these bands, 0.18 eV, is well under HSE06's, 0.74, so their edges may be other states than the real ones, or have other shapes.", "The remaining notes are on the crystal's structure and ground state.", "The magnetic order is undecided, since the lowest states are too close to rank with confidence.", "The gap depends on the order: in r²SCAN and on the same k-points, another state, with opposed spins and no net moment, has a gap that is 0.26 eV wider.", "In r²SCAN, a gap as narrow as this crystal's is often half the real one, or less.", "By the formula's charges, its Bi has a partly filled s shell, so in the real crystal those ions may split into two valences, and have no moments. In our tests the lowest forms of BaBiO₃, SrBiO₃ and BiO₂ had two Bi sites and no moments."]}, "run_times": {"this_property": ["r²SCAN single point with band energies, 5 runs (10 atoms, 392 k-points, spin-polarised): from 15 s (bands at 38 k-points) to 35 s (bands at 320 k-points) on 16 vCPUs (AMD EPYC), summing to 2.2 min.", "BoltzTraP2, band interpolation and Boltzmann transport (10 atoms, 4 bands, 361 irreducible k-points): 9 s on 4 vCPUs (AMD EPYC).", "Together these used 36 vCPU-minutes."]}}